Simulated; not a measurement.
{"formula": "Sr2AgRuO6", "space_group": "R3", "property": "magnetic ordering temperature, exchange couplings and magnons", "method": {"name": "r²SCAN linear response, with a classical Monte Carlo", "program": "The DFT code and UppASD 6.0.2", "known_error": "Our tests had too few crystals with such spins to give its error."}, "notes": ["The spins are turned slightly, with all the electrons free to relax, and the energy is mapped on E = −Σ J e·e over pairs of unit vectors, so a positive J favours parallel spins.", "In a ferrimagnet the Curie–Weiss temperature describes only the susceptibility far above the transition, and says little about the transition itself.", "The response is on a k-mesh of 216 points, with 112 empty bands and a smearing of 0.05 eV.", "Moments on 4d and 5d elements, here Ru, often shrink when they're turned far, which this model leaves out. Of the insulators on which we first tested this response against measurement, only one had such spins.", "The Curie–Weiss temperature is much rougher than an ordering temperature, and can have the wrong sign where couplings compete.", "A coupling's neighbours are the number of such pairs that an atom of its first site has, on average.", "An element's sites are numbered as they come in the structure.", "The remaining notes are on the crystal's structure and ground state.", "r²SCAN can choose the wrong magnetic order, or give one to a crystal that really has none."], "caution": "Some of these results are doubtful; see the notes after them.", "structure": {"cell": {"a": 5.796, "c": 13.63}, "sites": [["Ag", "3a", 0, 0, 0], ["Sr", "3a", 0, 0, 0.2524], ["Sr", "3a", 0, 0, 0.7505], ["Ru", "3a", 0, 0, 0.5062], ["O", "9b", 0.0428, 0.6025, 0.2634], ["O", "9b", 0.1087, 0.353, 0.1032]], "relaxed_in": "r²SCAN", "starting_structure": "a calculated one from the Alexandria database"}, "values": {"curie_temperature_K": 392, "mean_field_temperature_K": 533, "curie_weiss_temperature_K": -297, "model_keeps_the_order": true, "magnon_bandwidth_meV": 338, "spin_wave_stiffness_meV_Å2": 1700, "exchange_stiffness_pJ_per_m": 5.1, "mean_spins_with_what_they_induce_μB": {"Ag": 0.8, "Ru": 1.79}, "chief_couplings": [{"pair": "Ag–Ru", "distance_Å": 4.0, "neighbours": 3, "spins": "opposed", "J_meV": -30.3}, {"pair": "Ag–Ru", "distance_Å": 4.09, "neighbours": 3, "spins": "opposed", "J_meV": -10.4}, {"pair": "Ag–Ag", "distance_Å": 5.64, "neighbours": 6, "spins": "parallel", "J_meV": 2.1}, {"pair": "Ag–Ag", "distance_Å": 5.8, "neighbours": 6, "spins": "parallel", "J_meV": -1.1}, {"pair": "Ru–Ru", "distance_Å": 5.8, "neighbours": 6, "spins": "parallel", "J_meV": 2.3}, {"pair": "Ru–Ru", "distance_Å": 8.09, "neighbours": 6, "spins": "parallel", "J_meV": 1.6}]}, "ground_state": {"method": "r²SCAN", "program": "dft", "energy_above_hull_meV_per_atom": 71, "magnetic_order": "ferrimagnetic"}, "notes_on_the_results": {"notes": ["In this calculation it is an insulator, with a gap of 0.15 eV. That is judged on a k-mesh, between whose points so narrow a gap may close. The moment on O1 (0.11 μB) counts as induced, and not as a spin. Divalent silver is like divalent copper, for which KCuF₃ came out over four times too warm, and it has hardly been tested here.", "All of one atom's couplings add up to: Ag +127, Ru +147 meV. In such a sum each counts as positive where it favours this order. The model fades them out between 7 and 14 Å, and each sum is of the faded ones, though the chief couplings are given whole. In the model, parallel spins lie 127 meV per spin above this order, with the structure held.", "In the model this order is stable against every small turn, so no spiral, canting or other order lies lower.", "The magnons are from linear spin-wave theory without anisotropy. The highest magnons lie above this calculation's gap of about 0.15 eV, though the theory assumes that they lie far below the electrons' own excitations. So their bandwidth may be far too high.", "With the same couplings, quantum spins that all had one S would have mean-field and Curie–Weiss temperatures (S + 1)/S times as large as these classical ones. But the model's moments differ in size, and if the real spins do too, no such factor holds.", "The remaining notes are on the crystal's structure and ground state.", "Without a U, the gap in r²SCAN of a compound with moments on an open d shell can be several times too narrow.", "The ground state leaves out spin–orbit coupling, which is strong on Ru, and can change or remove the moments, and with them the order and any gap."]}, "run_times": {"this_property": ["r²SCAN single point (10 atoms, 5×5×5 k-mesh, spin-polarised, light settings): 12 s on 4 vCPUs (AMD EPYC).", "r²SCAN single point with exchange couplings (10 atoms, 6×6×6 k-mesh, spin-polarised): 1.9 min on 16 vCPUs (AMD EPYC).", "UppASD, classical Heisenberg Monte Carlo temperature scan with the model's ground state and spin waves (2 spins and 172 couplings per cell, supercells of some thousands of spins): 22 s on 16 vCPUs (Intel Xeon).", "Together these used 38 vCPU-minutes."]}}